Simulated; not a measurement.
{"formula": "BaIrO4", "space_group": "P-1", "property": "electronic permittivity and Born charges", "method": {"name": "HSE06 perturbation theory, with the ions held, on the structure from r²SCAN, in its magnetic order", "program": "dft", "known_error": "In our tests of HSE06 on 15 magnetic insulators, beside four in which it gave no value or didn't finish, the electronic permittivity was typically 6% from the measured one, and no crystal's mean error was much over 10%, except in two compounds of Eu, whose values were 20 and 51% too high, but no tested crystal had a moment on a 4d or 5d metal."}, "notes": ["The indices and the reflectance, at normal incidence, hold well below the gap and above the vibrations, and the polarisability is by Clausius and Mossotti's relation. A single permittivity is a mean over directions, and the single index and the reflectance follow from the mean electronic permittivity. The principal indices are listed lowest first, and the birefringence is their spread.", "Tensors have x along a and y in the plane of a and b, and a Born tensor is that of the atom at its site's listed position, with a row for each direction of the field. An element's sites are numbered in the structure's order.", "The values leave out spin–orbit coupling.", "The remaining notes are on the crystal's structure and ground state.", "The magnetic orders were compared without spin–orbit coupling, which is strong on Ir, and can change which is lowest.", "r²SCAN can choose the wrong magnetic order, or give one to a crystal that really has none."], "caution": "Some of these results are doubtful; see the notes after them.", "values": {"electronic_permittivity": 4.33, "refractive_index": 2.08, "principal_refractive_indices": [1.793, 2.072, 2.34], "birefringence": 0.547, "reflectance_below_the_gap": 0.123, "electronic_polarisability_Å3_per_formula_unit": 12.4, "electronic_permittivity_tensor": [[3.47, -0.38, 0.4], [-0.38, 5.4, 0.07], [0.4, 0.07, 4.11]], "born_charges_e": [{"site": "Ba", "mean": 3.05, "tensor": [[3.14, 0.31, 0.11], [0.15, 2.61, 0], [0.06, 0.29, 3.4]]}, {"site": "Ir", "mean": 5.0, "tensor": [[2.57, -1.4, 0.89], [-1.09, 8.42, 0.13], [1.04, -0.15, 4.0]]}, {"site": "O1", "mean": -1.91, "tensor": [[-1.31, -0.16, -1.08], [-0.25, -1.72, -0.29], [-1.01, 0, -2.7]]}, {"site": "O2", "mean": -2.22, "tensor": [[-2.09, 0.8, 0.19], [1.48, -3.66, -0.33], [0.08, -0.13, -0.91]]}, {"site": "O3", "mean": -1.93, "tensor": [[-1.25, 0.22, -0.31], [0.31, -1.54, -0.12], [-0.44, -0.32, -3.02]]}, {"site": "O4", "mean": -1.98, "tensor": [[-1.07, 0.23, 0.21], [-0.61, -4.1, 0.63], [0.27, 0.31, -0.78]]}]}, "structure": {"cell": {"a": 5.677, "b": 6.207, "c": 6.346, "alpha": 102.33, "beta": 109.86, "gamma": 100.52}, "sites": [["Ba", "2i", 0.1447, 0.2479, 0.3365], ["Ir", "2i", 0.4966, 0.2516, 0.9962], ["O", "2i", 0.2091, 0.139, 0.7269], ["O", "2i", 0.3077, 0.9627, 0.0667], ["O", "2i", 0.3224, 0.6602, 0.6849], ["O", "2i", 0.3229, 0.5075, 0.0783]], "relaxed_in": "r²SCAN", "starting_structure": "a calculated one from the Alexandria database"}, "ground_state": {"method": "r²SCAN", "program": "dft", "energy_above_hull_meV_per_atom": 71, "magnetic_order": "antiferromagnetic", "kind_of_order_is_decided_in_this_method": false}, "notes_on_the_results": {"notes": ["Where the gap without exact exchange is narrow or closed, as it is here, HSE06's electronic permittivity can be far off.", "The structure's stability wasn't tested in HSE06. In r²SCAN a vibration at Γ is imaginary, at 47i cm⁻¹.", "The remaining notes are on the crystal's structure and ground state.", "The crystal's relaxation began in space group C2/c with 12 atoms in the primitive cell, and didn't keep that symmetry.", "The magnetic order is undecided, since the lowest states are too close to rank with confidence.", "Without a U, the gap in r²SCAN of a compound with moments on an open d shell can be several times too narrow."]}, "run_times": {"this_property": ["HSE06 single point (24 atoms, 24 k-points, spin-polarised): 58 s on 16 vCPUs (AMD EPYC).", "HSE06 DFPT permittivity and Born charges with their ground state (24 atoms, 24 k-points, further k-points of its own for the field's response, spin-polarised): 8.3 min on 32 vCPUs (AMD EPYC).", "Together these used 4.7 vCPU-hours."]}}